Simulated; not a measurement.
{"formula": "C", "space_group": "Fd-3m", "property": "core-level binding energy in X-ray photoemission", "of": {"line": "C 1s"}, "method": {"name": "HSE06 without the valence electrons' spin–orbit coupling, with a core electron taken out of one atom in a supercell of 128 atoms, and the valence electrons relaxed (ΔSCF)", "program": "dft", "known_error": "In our tests without moments, this calculation in HSE06 missed 25 measured lines of B to Ti by 0.45 eV on average, mostly on the low side."}, "notes": ["The hole leaves the supercell charged. The DFT code adds 0.40 eV for its periodic images, with the electrons' permittivity of 5.8 that it gives in r²SCAN.", "Counted from the valence band's top, an energy tells as much of that top as of the atom's charge, and a spectrum that is counted from the Fermi level would lie higher.", "The energies are the calculation's own, with no measured line to set their scale. In the supercell, the DFT code's search for a lower state of the electrons was off. Satellites, vibrations and surfaces are left out.", "The remaining notes are on the crystal's structure and ground state.", "A real form can lie above another if it is made at high pressure or temperature. DFT can also misrank two forms, as r²SCAN puts rutile above anatase, and hcp Co above bcc.", "The gap in r²SCAN is typically 20 to 30% too narrow, by our tests."], "caution": "The crystal's structure or ground state is in some doubt; see the notes after the results.", "values": {"binding_energy_from_the_valence_band_top_eV": 283.74, "counted_from": "the valence band's top"}, "structure": {"origin_choice": 2, "cell": {"a": 3.56}, "sites": [["C", "8a", 0.125, 0.125, 0.125]], "relaxed_in": "r²SCAN", "starting_structure": "a measured one from the Crystallography Open Database"}, "ground_state": {"method": "r²SCAN", "program": "dft", "energy_above_hull_meV_per_atom": 113, "magnetic_order": "none"}, "notes_on_the_results": {"notes": ["The same calculation in plain r²SCAN gives 284.64 eV. Part of that difference is the core's own, and alike in all of the element's crystals.", "The remaining notes are on the crystal's structure and ground state.", "Another structure of this formula, a measured one (COD 1200018) in space group R-3m, whose strongest bonds, judged by their lengths, form layers, lies 113 meV per atom below the crystal."]}, "run_times": {"this_property": ["HSE06 single point (2 atoms, 8×8×8 k-mesh): 4 s on 16 vCPUs (AMD EPYC).", "r²SCAN DFPT permittivity and Born charges with their ground state (2 atoms, 9×9×9 k-mesh, 9×9×9 k-mesh for the density and further k-points of its own for the field's response): 3 s on 4 vCPUs (AMD EPYC).", "pydefect, image-charge correction: 1 s on 4 vCPUs (AMD EPYC).", "HSE06 ΔSCF core-level binding energy from a ground state and a spin-polarised core-hole run (128 atoms, 2×2×2 k-mesh): 8.7 min on 16 vCPUs (AMD EPYC).", "r²SCAN single point (2 atoms, 8×8×8 k-mesh): 3 s on 4 vCPUs (AMD EPYC).", "r²SCAN ΔSCF core-level binding energy from a ground state and a spin-polarised core-hole run (128 atoms, 2×2×2 k-mesh): 30 s on 16 vCPUs (AMD EPYC).", "Together these used 2.5 vCPU-hours."]}}